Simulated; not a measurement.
{"what": "The least recoil energy that knocks F off a surface, as in sputtering and in the ion step of plasma atomic layer etching", "surface": "bare Cu(111), then modified (added F: 6 in the cell, or 9.1 per nm²)", "kick": "It's given to the F atom, along the outward normal.", "series": "Other records change the material, its ending, the modifier, its coverage, the kicked atoms or the angle.", "method": "Born–Oppenheimer molecular dynamics in plane-wave PAW DFT, with r²SCAN in VASP, a cutoff of 400 eV and no dipole correction. It has a shifted 2×2 mesh, Gaussian smearing of 0.2 eV, whose free energy it follows, and the PAW files Cu and F.", "search": "The kicked atoms are given one common velocity, and the rest start still, at 0 K. Velocity Verlet moves them on VASP's forces, with no thermostat and a time step that keeps each move under about 0.1 Å. As bonds stretch, the electrons are solved again from spin-polarised starts, and a lower state is taken. A trial near the threshold then goes back to about where that state became the lower. The energy that it still gains is added to the outward motion of the kicked atoms and their ligands. A trial ends once the leading atom has turned back, or has come clear, with whatever it carries, by 2.5 Å more than the covalent radii's sum and at least 4 Å, or by 0.8 Å less once it's over the whole slab and pulled by under 0.2 eV/Å. One that does neither in 1.6 ps or 700 steps, or that nears the slab's next image, counts as not leaving. One that is clear counts as leaving if it has energy to spare. That is its kinetic energy along the normal, less the binding that remains and the numerical drift of the total energy, of which a hot molecule, or one with atoms that weren't kicked, is charged only its rise's share. The binding comes from the slab and the fragment calculated apart, each neutral and as it stands. Kicks are tried until one that takes it off and one that doesn't lie within 6%. That assumes that a stronger kick never does less, which can fail where the atom runs into others or can take them with it. Where that seemed likely, a weaker kick was tried too.", "limits": "This is one site and one direction, and counts only the first flight. What leaves is taken to be neutral, and the electrons stay in their lowest state that was found. Their total spin is free to change, which a real flight may be too quick for, and would then cost more. There are no vibrations, which would spread the threshold, and no spin–orbit coupling, which would lower it for a heavy open-shell atom. It isn't the ion energy at which sputtering begins, since an ion passes on only part of its energy, and that has to be turned outwards.", "check_against_measurements": "Three thresholds in r²SCAN were checked against electron-beam damage. A threshold's largest part is the energy to free an atom, which was checked by 24 elements' cohesive energies, without zero-point or spin–orbit terms. In r²SCAN those are a mean of 0.36 eV (6%) off, and the differences between elements 0.51 eV (25%), of which 94% have the right sign. The three thresholds meet the marks that were set beforehand, but those differences miss theirs, of 20%, so a comparison between elemental solids is rough. Its bonds to other elements weren't checked.", "slab": "Cu₆₀F₆, over 66 Å². The slab was cut from the bulk crystal, with 5 atomic layers. The lowest 2 are held at the bulk's places. The modified layer is the lowest, in r²SCAN+rVV10 in our DFT code, of those that learned potentials proposed after 11,097 trial structures. A plasma leaves a layer that is less ordered, and often thicker. Its lattice is r²SCAN+rVV10's, from our DFT code. Its free atoms were relaxed in r²SCAN in VASP, to a largest force of 0.04 eV/Å.", "threshold_in_r²SCAN": {"eV": 3.97, "between_eV": [3.905, 4.12], "found": "where the spare energy vanishes, by interpolation", "the_F_leaves_just_above_it_as": "F", "ratio_to_the_frozen_removal_energy": 1.05}, "the_kicked_atoms": {"about": "In r²SCAN, before the kick. Bonds are judged by distance, up to 1.25 times the covalent radii's sum, but none is counted between a compound's cations, and only one for an H on a non-metal. Bader's charges scatter by about 0.1 e between like atoms.", "kicked_mass_Da": 19.0, "depth_of_the_F_under_the_highest_atom_Å": 0.0, "bonds_to_the_rest_Å": {"F–Cu": [1.96, 2.1, 2.13]}, "Bader_charges_e": {"the_kicked_F": -0.67, "mean_of_the_atoms_that_hold_it": {"Cu": 0.33}}}, "frozen_removal_energy": {"about": "The energy to take the kicked atoms far away with every atom frozen, theirs and the slab's, as single points on the r²SCAN structure. The slab and the free atoms are each neutral, and each the lowest that a few starting spins led to. The other methods start from r²SCAN's electronic states, and only rVV10 has long-range dispersion. Nothing relaxes, so it's more than a desorption energy.", "eV": {"r²SCAN": 3.77, "r²SCAN+rVV10": 3.86, "PBEsol": 4.03, "RPBE": 3.3}, "the_methods": "agree that it costs energy", "spread_eV": 0.73, "spread_%_of_r²SCAN's": 19.4, "moments_in_r²SCAN_μB": {"free F": 1, "the slab that is left": 0.0}}, "trials_in_r²SCAN": [{"kick_eV": 3.905, "outcome": "F comes clear, but would fall back", "after_fs": 78, "steps_calculated": 31, "highest_rise_Å": 2.51, "kinetic_energy_along_the_normal_eV": 0.33, "binding_that_remains_eV": 0.41, "spare_eV": -0.07, "gained_by_changes_of_spin_state_eV": 0.01, "drift_of_the_total_energy_%_of_the_kick": -0.5}, {"kick_eV": 4.12, "outcome": "F leaves", "after_fs": 71, "steps_calculated": 34, "highest_rise_Å": 2.61, "kinetic_energy_along_the_normal_eV": 0.58, "binding_that_remains_eV": 0.4, "spare_eV": 0.16, "gained_by_changes_of_spin_state_eV": 0.03, "drift_of_the_total_energy_%_of_the_kick": 0.5}, {"kick_eV": 5.585, "outcome": "F leaves", "after_fs": 42, "steps_calculated": 27, "highest_rise_Å": 2.41, "kinetic_energy_along_the_normal_eV": 2.12, "binding_that_remains_eV": 0.46, "spare_eV": 1.67, "gained_by_changes_of_spin_state_eV": 0.01, "drift_of_the_total_energy_%_of_the_kick": -0.3}], "the_slowest_flight_that_left": {"about": "In r²SCAN, after the kick of 4.12 eV. The rise, the kinetic energy and the pull are along the normal, for the centre of mass of the kicked atoms with any ligands that hung on them, less any that have broken away. Their moment is that within the PAW spheres, which hold only part of it.", "columns": ["fs", "rise_Å", "kinetic_energy_eV", "the_cell's_potential_energy_eV", "pull_back_eV_per_Å", "moment_μB"], "rows": [[8.55, 0.53, 3.22, 0.9, 2.77, 0.0], [19.05, 1.06, 1.89, 2.17, 2.24, 0.0], [33.12, 1.58, 1.05, 2.96, 1.01, 0.44], [47.94, 2.02, 0.75, 3.25, 0.44, 0.52], [67.54, 2.53, 0.6, 3.46, 0.23, 0.6]], "hardest_pull_eV_per_Å": 2.77, "at_a_rise_of_Å": 0.53, "as_F_comes_clear": {"angle_from_the_normal_deg": 5, "kinetic_energy_of_its_sideways_motion_eV": 0.0, "kinetic_energy_of_the_slab_eV": 0.07, "largest_move_of_an_atom_of_the_slab_Å": 0.19}}, "least_energy_of_a_particle_that_could_give_the_kick": {"about": "By the kinematics of one elastic head-on collision, from the r²SCAN threshold. They hold only for one direct hit from behind the atom, as by an electron that has crossed a thin foil, and aren't thresholds for a plasma's ions.", "an_ion_eV": {"He": 6.9, "Ne": 3.97, "Ar": 4.54, "Kr": 6.58, "Xe": 8.98}, "an_electron_keV": 33.3}, "tests_of_the_method": {"The frozen removal energy in r²SCAN on a shifted 4×4 mesh": {"eV": 3.8, "difference_eV": 0.03, "difference_%": 0.7}}, "structure": {"about": "In Å, with atoms counted from 0.", "cell": [[8.721, 0.0, 0.0], [-4.36, 7.553, 0.0], [0.0, 0.0, 23.6]], "symbols": ["Cu", "Cu", "Cu", "Cu", "Cu", "Cu", "Cu", "Cu", "Cu", "Cu", "Cu", "Cu", "Cu", "Cu", "Cu", "Cu", "Cu", "Cu", "Cu", "Cu", "Cu", "Cu", "Cu", "Cu", "Cu", "Cu", "Cu", "Cu", "Cu", "Cu", "Cu", "Cu", "Cu", "Cu", "Cu", "Cu", "Cu", "Cu", "Cu", "Cu", "Cu", "Cu", "F", "F", "F", "Cu", "Cu", "Cu", "Cu", "Cu", "Cu", "Cu", "Cu", "Cu", "Cu", "Cu", "Cu", "Cu", "Cu", "Cu", "Cu", "Cu", "Cu", "F", "F", "F"], "positions": [[-1.454, 2.518, 2.0], [-1.454, 5.035, 2.0], [-3.634, 6.294, 2.0], [0.727, 1.259, 2.0], [0.727, 3.776, 2.0], [2.907, 0.0, 2.0], [2.907, 2.518, 2.0], [2.907, 5.035, 2.0], [0.727, 6.294, 2.0], [5.087, 1.259, 2.0], [5.087, 3.776, 2.0], [7.267, 0.0, 2.0], [-0.727, 1.259, 4.056], [-0.727, 3.776, 4.056], [-2.907, 5.035, 4.056], [1.454, 0.0, 4.056], [1.454, 2.518, 4.056], [-0.727, 6.294, 4.056], [3.634, 1.259, 4.056], [3.634, 3.776, 4.056], [1.454, 5.035, 4.056], [5.814, 0.0, 4.056], [5.814, 2.518, 4.056], [3.634, 6.294, 4.056], [-0.001, -0.002, 6.172], [0.001, 2.511, 6.163], [2.179, 1.254, 6.149], [4.36, -0.009, 6.164], [4.357, 2.518, 6.17], [6.539, 1.253, 6.12], [-3.639, 6.272, 8.229], [0.728, 1.258, 8.271], [2.902, -0.013, 8.232], [0.711, 6.285, 8.267], [5.094, 1.244, 8.225], [7.257, 0.001, 8.25], [-2.928, 5.01, 10.315], [1.441, 0.01, 10.248], [-0.703, 6.232, 10.413], [1.436, 5.04, 10.235], [5.823, -0.003, 10.321], [3.639, 6.268, 10.231], [-2.365, 6.361, 11.721], [-4.365, 0.192, 11.721], [2.992, 7.335, 11.74], [-2.181, 3.774, 6.173], [-2.179, 6.288, 6.163], [-0.002, 5.03, 6.149], [2.18, 3.767, 6.164], [2.177, 6.294, 6.17], [4.359, 5.03, 6.12], [-5.82, 10.049, 8.229], [-1.452, 5.034, 8.271], [0.722, 3.763, 8.233], [-1.469, 10.062, 8.267], [2.914, 5.02, 8.224], [5.077, 3.777, 8.25], [-5.108, 8.786, 10.315], [-0.74, 3.787, 10.249], [-2.883, 10.008, 10.413], [-0.745, 8.817, 10.235], [3.642, 3.774, 10.321], [1.458, 10.044, 10.231], [-4.546, 10.137, 11.721], [-6.545, 3.968, 11.721], [0.811, 11.112, 11.74]], "held_atoms": [0, 1, 2, 3, 4, 5, 6, 7, 8, 9, 10, 11, 12, 13, 14, 15, 16, 17, 18, 19, 20, 21, 22, 23], "kicked_atoms": [44], "direction_of_the_kick": [0, 0, 1], "moves_of_over_0.2_Å_by_the_end_of_the_trial_at_4.12_eV": {"F 44": [0.05, -0.11, 2.61]}}, "run_times": ["r²SCAN relaxation in VASP (66 atoms): 2,074 s on 32 vCPUs (AMD EPYC).", "single point in VASP (r²SCAN), 7 runs (65 to 66 atoms): 361 to 7,944 s each on 32 vCPUs (AMD EPYC, Intel Xeon).", "single points of a free atom or molecule in VASP, in several spin states (r²SCAN) (1 atoms): 45 s on 16 vCPUs (AMD EPYC).", "a leg of a r²SCAN trajectory in VASP, 8 runs (66 atoms): 4,179 to 12,745 s each on 32 vCPUs (AMD EPYC, Intel Xeon).", "single points in VASP (r²SCAN, r²SCAN+rVV10, PBEsol, RPBE), 2 runs (65 to 66 atoms): 332 to 831 s each on 32 vCPUs (Intel Xeon).", "single points of a free atom or molecule in VASP, in several spin states (r²SCAN, r²SCAN+rVV10, PBEsol, RPBE) (1 atoms): 59 s on 16 vCPUs (AMD EPYC).", "r²SCAN single point in VASP, with Bader's charges by critic2 (66 atoms): 509 s on 32 vCPUs (AMD EPYC)."]}